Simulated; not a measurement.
{"formula": "Nb4CrRu3", "space_group": "P4/mmm", "property": "magnetic ground state among collinear orders", "method": {"name": "r²SCAN", "program": "dft", "known_error": "On metals with no moment on V to Ni or in an f shell in our tests, it told rightly whether a magnet has a net moment or is an antiferromagnet in 4 of 7, gave moments to 7 of 18 that have no magnetic order, and made weak magnets' moments several times too large. Its competing phases and elements may have used any of our builds. Put on one zero, their energies agreed within 0.13 meV per atom in nine of ten, but about one magnetic run in fifty ended in another state."}, "notes": ["The moments are spins alone, and a site's is that within a sphere whose radius is about 0.4 of its atom's shortest bond.", "A label such as Nb2 counts that element's sites, in the structure's order.", "The polarisation is averaged over about 0.1 eV.", "r²SCAN puts the magnetic metals Cr, Fe and Co too low in energy beside many of their compounds, so one that has been made can seem unstable, most of all where that element is among its competing phases."], "caution": "Some of these results are doubtful; see the notes after them.", "values": {"magnetic_order": "ferromagnetic", "kind_of_order_is_decided_in_this_method": true, "net_moment_μB_per_formula_unit": 0.56, "magnetisation_T": 0.053, "site_moments_μB": {"Nb2": 0.05, "Ru1": 0.36, "Ru2": 0.06}, "spin_polarisation_at_fermi_level_percent": 37, "list_of_orders": [{"order": "parallel spins", "energy_meV_per_magnetic_atom": 0}, {"order": "spins opposed in none of the Ru1–Ru1 pairs at 3.12 Å, none at 4.41 Å and all at 12.77 Å", "energy_meV_per_magnetic_atom": 5.1}, {"order": "spins opposed in half of the Ru1–Ru1 pairs at 3.12 Å, all at 4.41 Å and none at 12.77 Å", "energy_meV_per_magnetic_atom": 10.2}, {"order": "spins opposed in half of the Ru1–Ru1 pairs at 3.12 Å, half at 4.41 Å and none at 12.77 Å (0.2 μB on Ru)", "energy_meV_per_magnetic_atom": 13.7}]}, "structure": {"cell": {"a": 3.115, "c": 12.77}, "sites": [["Nb", "2g", 0, 0, 0.1168], ["Nb", "2g", 0, 0, 0.3729], ["Cr", "1c", 0.5, 0.5, 0], ["Ru", "1d", 0.5, 0.5, 0.5], ["Ru", "2h", 0.5, 0.5, 0.2463]], "relaxed_in": "r²SCAN", "starting_structure": "a calculated one from the Alexandria database"}, "ground_state": {"method": "r²SCAN", "program": "dft", "energy_above_hull_meV_per_atom": 71}, "notes_on_the_results": {"notes": ["By their coarse meshes of k-points, the list's energies can be several meV off.", "DFT often gives a metal weak moments that the real one lacks, so this one's may not be real.", "This is the lowest state found from 16 collinear starts. The list's distances and energies, per magnetic atom, are from rougher runs with fewer k-points, on the structure relaxed from parallel spins. With the full k-points, and relaxed only where that promised a gain, the best other state lies 4.2 meV per magnetic atom higher. The list leaves out further states, from +15.8 up. The atoms that count as magnetic here are 1/3 of the Ru.", "The ground state leaves out spin–orbit coupling, which is strong on Ru, and can change or remove the moments, and with them the order and any gap."]}}